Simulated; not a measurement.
{"formula": "C2H4N8O6", "space_group": "P-1", "property": "electric field gradients and quadrupole couplings", "method": {"name": "r²SCAN+rVV10", "program": "dft", "known_error": "In our tests on 74 crystals, 83 quadrupole couplings of various elements lay typically 10% from the measured ones, and within 25% four times in five, though small ones can be far off."}, "notes": ["The gradients are for atoms at rest. Vzz is the tensor's principal value of largest size. A coupling is the size of eQVzz/h, for the isotope's tabulated quadrupole moment Q (Stone, IAEA, INDC(NDS)-0833, 2021). A site's number counts its element's sites in the structure's order.", "Our tests had no ²H, and no ¹⁴N in a molecule. Where water or a CH₃, NH₃ or NH₄ group turns, a measured coupling is an average, and can be far smaller.", "The remaining notes are on the crystal's structure and ground state.", "In a crystal of molecules, the gap in r²SCAN+rVV10 was typically 35 to 45% narrower than by G₀W₀ in our tests."], "values": {"sites": {"C1": {"Vzz_1e21_V_per_m2": 0.32, "asymmetry": 0.47}, "C2": {"Vzz_1e21_V_per_m2": -2.61, "asymmetry": 0.1}, "H1": {"Vzz_1e21_V_per_m2": 2.96, "asymmetry": 0.01, "isotope": "2H", "quadrupole_coupling_size_MHz": 0.205, "highest_NQR_line_MHz": 0.154}, "H2": {"Vzz_1e21_V_per_m2": 2.57, "asymmetry": 0.01, "isotope": "2H", "quadrupole_coupling_size_MHz": 0.177, "highest_NQR_line_MHz": 0.133}, "H3": {"Vzz_1e21_V_per_m2": 2.7, "asymmetry": 0.01, "isotope": "2H", "quadrupole_coupling_size_MHz": 0.187, "highest_NQR_line_MHz": 0.141}, "H4": {"Vzz_1e21_V_per_m2": 2.51, "asymmetry": 0.02, "isotope": "2H", "quadrupole_coupling_size_MHz": 0.173, "highest_NQR_line_MHz": 0.131}, "O1": {"Vzz_1e21_V_per_m2": -22.5, "asymmetry": 0.48, "isotope": "17O", "quadrupole_coupling_size_MHz": 14.0, "highest_NQR_line_MHz": 4.02}, "O2": {"Vzz_1e21_V_per_m2": -21.7, "asymmetry": 0.63, "isotope": "17O", "quadrupole_coupling_size_MHz": 13.4, "highest_NQR_line_MHz": 3.77}, "O3": {"Vzz_1e21_V_per_m2": -21.6, "asymmetry": 0.65, "isotope": "17O", "quadrupole_coupling_size_MHz": 13.3, "highest_NQR_line_MHz": 3.74}, "O4": {"Vzz_1e21_V_per_m2": -22.8, "asymmetry": 0.52, "isotope": "17O", "quadrupole_coupling_size_MHz": 14.1, "highest_NQR_line_MHz": 4.04}, "O5": {"Vzz_1e21_V_per_m2": -22.1, "asymmetry": 0.55, "isotope": "17O", "quadrupole_coupling_size_MHz": 13.7, "highest_NQR_line_MHz": 3.9}, "O6": {"Vzz_1e21_V_per_m2": -21.9, "asymmetry": 0.61, "isotope": "17O", "quadrupole_coupling_size_MHz": 13.5, "highest_NQR_line_MHz": 3.82}, "N1": {"Vzz_1e21_V_per_m2": -8.87, "asymmetry": 0.28, "Vzz_axis": "at 62° to its shortest bond (to N)", "isotope": "14N", "quadrupole_coupling_size_MHz": 4.38, "highest_NQR_line_MHz": 3.6}, "N2": {"Vzz_1e21_V_per_m2": -0.99, "asymmetry": 0.62, "Vzz_axis": "at 63° to its shortest bond (to O)", "isotope": "14N", "quadrupole_coupling_size_MHz": 0.49, "highest_NQR_line_MHz": 0.444}, "N3": {"Vzz_1e21_V_per_m2": -8.57, "asymmetry": 0.34, "Vzz_axis": "at 62° to its shortest bond (to N)", "isotope": "14N", "quadrupole_coupling_size_MHz": 4.23, "highest_NQR_line_MHz": 3.53}, "N4": {"Vzz_1e21_V_per_m2": -8.38, "asymmetry": 0.59, "Vzz_axis": "at 54° to its shortest bond (to N)", "isotope": "14N", "quadrupole_coupling_size_MHz": 4.14, "highest_NQR_line_MHz": 3.72}, "N5": {"Vzz_1e21_V_per_m2": -0.98, "asymmetry": 0.66, "Vzz_axis": "at 64° to its shortest bond (to O)", "isotope": "14N", "quadrupole_coupling_size_MHz": 0.485, "highest_NQR_line_MHz": 0.444}, "N6": {"Vzz_1e21_V_per_m2": -8.47, "asymmetry": 0.57, "Vzz_axis": "at 53° to its shortest bond (to N)", "isotope": "14N", "quadrupole_coupling_size_MHz": 4.19, "highest_NQR_line_MHz": 3.74}, "N7": {"Vzz_1e21_V_per_m2": 0.49, "asymmetry": 0.37, "Vzz_axis": "towards a neighbouring H", "isotope": "14N", "quadrupole_coupling_size_MHz": 0.244, "highest_NQR_line_MHz": 0.206}, "N8": {"Vzz_1e21_V_per_m2": 0.72, "asymmetry": 0.65, "Vzz_axis": "at 24° to its shortest bond (to O)", "isotope": "14N", "quadrupole_coupling_size_MHz": 0.355, "highest_NQR_line_MHz": 0.324}}}, "structure": {"cell": {"a": 6.906, "b": 7.288, "c": 8.984, "alpha": 103.6, "beta": 92.27, "gamma": 109.36}, "sites": [["C", "2i", 0.0272, 0.0447, 0.2178], ["C", "2i", 0.1861, 0.2223, 0.3211], ["H", "2i", 0.2363, 0.7371, 0.0878], ["H", "2i", 0.2479, 0.544, 0.9475], ["H", "2i", 0.2558, 0.7655, 0.9109], ["H", "2i", 0.4612, 0.7545, 0.0153], ["O", "2i", 0.0551, 0.8025, 0.4992], ["O", "2i", 0.122, 0.4658, 0.2233], ["O", "2i", 0.208, 0.4779, 0.5442], ["O", "2i", 0.4078, 0.1857, 0.5077], ["O", "2i", 0.4358, 0.4642, 0.2239], ["O", "2i", 0.461, 0.1113, 0.2675], ["N", "2i", 0.032, 0.8581, 0.1917], ["N", "2i", 0.103, 0.3079, 0.4716], ["N", "2i", 0.1487, 0.9524, 0.8467], ["N", "2i", 0.1479, 0.2571, 0.8919], ["N", "2i", 0.2585, 0.4031, 0.2491], ["N", "2i", 0.2553, 0.1442, 0.9152], ["N", "2i", 0.3012, 0.6996, 0.9895], ["N", "2i", 0.3713, 0.1687, 0.3715]], "relaxed_in": "r²SCAN+rVV10", "starting_structure": "a measured one from the Crystallography Open Database"}, "ground_state": {"method": "r²SCAN+rVV10", "program": "dft", "energy_above_hull_meV_per_atom": 665, "magnetic_order": "none"}, "notes_on_the_results": {"notes": ["By Löwdin's projections, N1's p orbital along the axis of Vzz holds 1.54 electrons, and the two across it 1.11 each on average; N3's p orbital along the axis of Vzz holds 1.53 electrons, and the two across it 1.11 each on average; N6's p orbital along the axis of Vzz holds 1.46 electrons, and the two across it 1.08 each on average. These counts move charge from anions to cations, so they compare only between sites with like neighbours, and to about 0.03 electron. In our tests such counts followed large changes of a gradient, but not always those of about 10%."]}, "run_times": {"this_property": ["r²SCAN+rVV10 single point with electric field gradients (40 atoms, 112 k-points): 23 s on 16 vCPUs (AMD EPYC).", "r²SCAN+rVV10 single point (40 atoms, 112 k-points): 34 s on 16 vCPUs (AMD EPYC).", "Together these used 15 vCPU-minutes."]}}